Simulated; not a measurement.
{"formula": "LaPdAg4", "space_group": "F-43m", "property": "electric field gradients and quadrupole couplings", "method": {"name": "r²SCAN", "program": "dft", "known_error": "In our tests on 74 crystals, 83 quadrupole couplings of various elements lay typically 10% from the measured ones, and within 25% four times in five, though small ones can be far off."}, "notes": ["The gradients are for atoms at rest. Vzz is the tensor's principal value of largest size."], "values": {"sites": {"La": {"Vzz_1e21_V_per_m2": 0.0}, "Pd": {"Vzz_1e21_V_per_m2": 0.0}, "Ag": {"Vzz_1e21_V_per_m2": -8.32, "asymmetry": 0.0, "Vzz_axis": "along ⟨111⟩"}}}, "structure": {"cell": {"a": 7.807}, "sites": [["La", "4a", 0, 0, 0], ["Pd", "4c", 0.25, 0.25, 0.25], ["Ag", "16e", 0.6241, 0.6241, 0.6241]], "relaxed_in": "r²SCAN", "starting_structure": "a calculated one from the Alexandria database"}, "ground_state": {"method": "r²SCAN", "program": "dft", "energy_above_hull_meV_per_atom": 70, "magnetic_order": "none"}, "notes_on_the_results": {"notes": ["Among the atoms of Ag, Vzz lies along 4 different directions.", "By Löwdin's projections, Ag's d orbitals hold 9.81 electrons, and dxy + dx²−y² − (dxz + dyz)/2 − dz² is 0.00, with z along the axis of Vzz. These counts move charge from anions to cations, so they compare only between sites with like neighbours, and to about 0.03 electron. A positive imbalance makes Vzz more positive, but uneven p orbitals, which aren't counted, often outweigh it."]}, "run_times": {"this_property": ["r²SCAN single point with electric field gradients, 2 runs (6 atoms): 16 s (12×12×12 k-mesh) and 27 s (15×15×15 k-mesh) on 4 vCPUs (AMD EPYC).", "r²SCAN single point (6 atoms, 9×9×9 k-mesh): 14 s on 4 vCPUs (AMD EPYC).", "Together these used 3.8 vCPU-minutes."]}}